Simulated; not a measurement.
{"formula": "Sc3Mg2In", "space_group": "P-3m1", "property": "surface energy and work function", "of": {"face": "(1 0 -1 2)", "termination": "Sc3Mg2In, with Sc3Mg2In at 2.53 Å beneath it as cut"}, "method": {"name": "r²SCAN on a slab", "program": "dft", "known_error": "In our r²SCAN tests on four faces of Fe and Ni, work functions were 0.25 to 1.0 eV too low, and Fe's mean surface energy matched measurement; other magnets' are untested."}, "notes": ["The slab was started in the crystal's magnetic order, and no other was tried at the face.", "The surface stress is rough: in our test on one face of a metal, it went from 0.8 to 1.9 N/m with the mesh and the thickness.", "The cut breaks 14.9 Sc–Mg (3.03 to 3.15 Å), 11.2 Sc–Sc (3.54 to 3.61 Å), 7.4 Mg–In (3.58 to 3.65 Å), 7.4 Sc–In (3.09 Å) and 3.7 Mg–Mg (3.47 to 3.52 Å) bonds per nm², for the two new faces together.", "The slab is bare and stoichiometric. A learned potential (PET-OMat) chose its cut and starting positions, from which r²SCAN relaxed it. A reconstruction may have been missed, and no other thickness was tried."], "caution": "Some of these results are doubtful; see the notes after them.", "structure": {"cell": {"a": 5.041, "c": 6.185}, "sites": [["Sc", "1a", 0, 0, 0], ["Sc", "2d", "1/3", "2/3", 0.3343], ["Mg", "2d", "1/3", "2/3", 0.8443], ["In", "1b", 0, 0, 0.5]], "relaxed_in": "r²SCAN", "starting_structure": "a guess, made by putting other elements into another crystal's structure, and relaxing or resizing it with learned potentials", "slab": {"atoms": 60, "thickness_A": 12.7, "surface_cell": {"a": 10.11, "b": 10.64, "gamma": 90.0}}}, "values": {"surface_energy_J_per_m2": 1.13, "work_function_eV": 3.79, "tensile_surface_stress_averaged_over_directions_N_per_m": 0.6, "outer_atoms_move_out_from_slab_middle_A": {"Mg": 0.1, "Sc": {"least": -0.14, "greatest": -0.04}, "In": -0.05}}, "ground_state": {"method": "r²SCAN", "program": "dft", "energy_above_hull_meV_per_atom": 6, "magnetic_order": "antiferromagnetic", "kind_of_order_is_decided_in_this_method": false}, "notes_on_the_results": {"notes": ["Those differ slightly, which adds to the error of any difference between the runs, and can by itself fail a check.", "The remaining notes are on the crystal's structure and ground state.", "Learned potentials relaxed some other structures of this formula and put them higher, and DFT didn't calculate them, so one may still be lower.", "The magnetic order is undecided, since the lowest states are too close to rank with confidence. DFT often gives a metal weak moments that the real one lacks, so this one's may not be real.", "In its magnetic order, a distortion strains the crystal by up to 1.1%, which is averaged out in the structure that is given."]}, "run_times": {"this_property": ["The learned potential PET-OMat, first guess at the structure, which DFT may not use (12 atoms): 8 s on 4 vCPUs (Intel Xeon).", "The learned potential PET-OMat, screening and relaxations of candidate slabs, 4 runs (at most 96 atoms): from 28 s (1 face) to 2.4 min (14 faces) on 16 vCPUs, summing to 4.2 min.", "r²SCAN relaxation in a fixed cell, 3 runs (spin-polarised, cell with vacuum): from 72 s (24 atoms, 40 k-points, 5 steps) to 2.2 min (60 atoms, 16 k-points, 4 steps) on 16 vCPUs (AMD EPYC), summing to 4.8 min.", "r²SCAN single point, 7 runs (spin-polarised): from 50 s (12 atoms, 847 k-points) to 6.8 min (24 atoms, 77 k-points, cell with vacuum) on 16 vCPUs (AMD EPYC), summing to 17 min.", "r²SCAN relaxation in a fixed cell, with its SCF unconverged (24 atoms, 40 k-points, spin-polarised, cell with vacuum): 9.2 min on 16 vCPUs (AMD EPYC).", "r²SCAN relaxation in a fixed cell (24 atoms, 40 k-points, spin-polarised, cell with vacuum, 5 steps): 43 min on 32 vCPUs (Intel Xeon).", "Together these used 32 vCPU-hours.", "These runs were for 4 cuts of its faces together."]}}